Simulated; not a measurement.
{"formula": "Zr3AuS", "space_group": "Cmcm", "property": "electric field gradients and quadrupole couplings", "method": {"name": "r²SCAN", "program": "dft", "known_error": "These runs use's own PAW data, which differ from the ground state's."}, "notes": ["The gradients are for atoms at rest. Vzz is the tensor's principal value of largest size. A coupling is the size of eQVzz/h, for the isotope's tabulated quadrupole moment Q (Stone, IAEA, INDC(NDS)-0833, 2021). A site's number counts its element's sites in the structure's order.", "Spin–orbit coupling is left out, which can move the gradients at and beside Au. In our tests it moved some heavy elements' by next to nothing, and Bi's in Bi₂Se₃ by over half."], "caution": "Some of these results are doubtful; see the notes after them.", "structure": {"cell": {"a": 3.694, "b": 11.449, "c": 9.533}, "sites": [["Zr", "4c", 0, 0.0609, 0.25], ["Zr", "8f", 0, 0.3589, 0.0601], ["Au", "4c", 0, 0.7494, 0.25], ["S", "4a", 0, 0, 0]], "relaxed_in": "r²SCAN", "starting_structure": "a calculated one from the Open Quantum Materials Database"}, "values": {"sites": {"Zr1": {"Vzz_1e21_V_per_m2": -3.24, "asymmetry": 0.68, "isotope": "91Zr", "quadrupole_coupling_size_MHz": 13.8, "highest_NQR_line_MHz": 3.85}, "Zr2": {"Vzz_1e21_V_per_m2": 1.13, "asymmetry": 0.7, "isotope": "91Zr", "quadrupole_coupling_size_MHz": 4.81, "highest_NQR_line_MHz": 1.34}, "Au": {"Vzz_1e21_V_per_m2": -23.6, "asymmetry": 0.76, "Vzz_axis": "along c", "isotope": "197Au", "quadrupole_coupling_size_MHz": 312, "highest_NQR_line_MHz": 170}, "S": {"Vzz_1e21_V_per_m2": 1.2, "asymmetry": 0.32, "isotope": "33S", "quadrupole_coupling_size_MHz": 2.01, "highest_NQR_line_MHz": 1.02}}}, "ground_state": {"method": "r²SCAN", "program": "dft", "energy_above_hull_meV_per_atom": 0, "magnetic_order": "none"}, "notes_on_the_results": {"notes": ["By Löwdin's projections in the DFT code, Au's d orbitals hold 9.48 electrons, and dxy + dx²−y² − (dxz + dyz)/2 − dz² is −0.01, with z along the axis of Vzz. These counts move charge from anions to cations, so they compare only between sites with like neighbours, and to about 0.03 electron. A positive imbalance makes Vzz more positive, but uneven p orbitals, which aren't counted, often outweigh it.", "The gradient at Au is less sure than the known error says. Those of linear gold(I) were 11 to 38% too small, and those of square-planar gold(III) up to 1.9 mm/s off, most of all where the measured one is near zero.", "At Zr1, Zr2 and S, a coarser mesh of k-points may change the gradient by up to a quarter, or by 0.04 × 10²¹ V/m² where it is small."]}, "run_times": {"this_property": ["r²SCAN single point with electric field gradients (10 atoms, 2,160 k-points): 2.3 min on 4 vCPUs (Intel Xeon).", "r²SCAN single point with electric field gradients on a coarser k-mesh as a check (10 atoms, 960 k-points): 1.9 min on 4 vCPUs (Intel Xeon).", "r²SCAN single point (10 atoms, 450 k-points): 37 s on 4 vCPUs (AMD EPYC).", "Together these used 19 vCPU-minutes."]}}